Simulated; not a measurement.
{"formula": "Y7PBr12", "space_group": "R-3", "property": "band gap", "method": {"name": "HSE06, without phonons or spin–orbit coupling, but for the values that name the coupling", "program": "dft", "known_error": "In our tests on 27 semiconductors to which it gave under 1 eV, HSE06 missed the measured gap by 0.2 eV on average."}, "notes": ["The change that spin–orbit coupling makes to the gap is from HSE06 made self-consistent with it.", "Coordinates of k are in the reciprocal axes of the conventional cell."], "values": {"band_gap_eV": 0.25, "gap_type": "direct", "valence_top_at": "zone-boundary point k = (0.5, 0, 0.5)", "conduction_bottom_at": "zone-boundary point k = (0.5, 0, 0.5)", "least_direct_gap_eV": 0.25, "band_gap_with_spin_orbit_eV": 0.25, "least_direct_gap_with_spin_orbit_eV": 0.25}, "structure": {"cell": {"a": 14.431, "c": 9.726}, "sites": [["Y", "3a", 0, 0, 0], ["Y", "18f", 0.0467, 0.1664, 0.3483], ["P", "3b", 0, 0, 0.5], ["Br", "18f", 0.0202, 0.5877, 0.1652], ["Br", "18f", 0.0515, 0.1837, 0.8401]], "relaxed_in": "r²SCAN+rVV10", "starting_structure": "a calculated one from the Alexandria database"}, "ground_state": {"method": "r²SCAN+rVV10", "program": "dft", "energy_above_hull_meV_per_atom": 3, "band_gap_eV": 0.07, "magnetic_order": "none"}, "run_times": {"this_property": ["HSE06 single point with band energies, 5 runs (20 atoms): from 25 s (3×3×3 k-mesh, bands at 3 k-points) to 37 s (3×3×3 k-mesh, bands at 9 k-points) on 16 vCPUs (AMD EPYC), summing to 2.6 min.", "r²SCAN+SOC single point with band energies (20 atoms, 3×3×3 k-mesh, with a search for the band edges over many further k-points): 13 s on 16 vCPUs (AMD EPYC).", "HSE06 single point (20 atoms, 2×2×2 k-mesh): 10 s on 16 vCPUs (AMD EPYC).", "HSE06+SOC single point (20 atoms, 2×2×2 k-mesh): 48 s on 16 vCPUs (AMD EPYC).", "HSE06+SOC single point with band energies, 2 runs (20 atoms, 2×2×2 k-mesh, bands at 9 k-points): 3.0 to 6.9 min each on 32 vCPUs (Intel Xeon).", "r²SCAN single point (20 atoms, 3×3×3 k-mesh): 13 s on 4 vCPUs (Intel Xeon).", "r²SCAN single point (20 atoms, 80 k-points): 4 s on 16 vCPUs (AMD EPYC).", "r²SCAN single point with band energies, 2 runs (20 atoms, 54 k-points): 7 s (bands at 9 k-points) and 9 s (bands at 42 k-points) on 16 vCPUs (AMD EPYC).", "Together these used 6.4 vCPU-hours."]}}